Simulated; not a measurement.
{"formula": "Mg16ZnAl12", "space_group": "Cm", "property": "relaxed structure and formation energy", "method": {"name": "r²SCAN", "program": "dft", "known_error": "On alloys and other crystals with few anions or none in our tests, it missed measured formation enthalpies by 0.05 eV per atom and volumes by 1.5% on average. Its competing phases and elements may have used any of our builds. Put on one zero, their energies agreed within 0.13 meV per atom in nine of ten, but about one magnetic run in fifty ended in another state."}, "notes": ["A learned potential took the relaxation's first steps, and DFT finished it. No distortion of lower symmetry was looked for, except any that an order of spins or orbitals brings, so the crystal may be unstable against one.", "The hull is built from a list of measured and predicted phases of these elements, in the same method. Most of those were relaxed by a learned potential and then loosely by DFT, which in a few left the potential's cell as it was.", "The states at the Fermi level are averaged over about 0.1 eV.", "A label such as Mg1 counts that element's sites, in the structure's order.", "The formation energy is relative to hcp Mg, hcp Zn and fcc Al.", "The relaxed crystal is itself among the listed phases, one from the Materials Project."], "values": {"formation_energy_eV_per_atom": -0.017, "energy_above_hull_meV_per_atom": 8, "cohesive_energy_eV_per_atom": 2.5, "band_gap_eV": 0.0, "states_at_fermi_level_per_eV_per_atom": 0.31, "unenhanced_sommerfeld_coefficient_mJ_per_K2_per_mol_of_atoms": 0.74, "density_g_per_cm3": 2.29, "volume_Å3_per_atom": 19.45, "magnetic_order": "none", "dimensions_of_bonding": 3, "is_polar": true, "nearest_neighbours_Å": {"Al–Al": 2.66, "Zn–Al": 2.68, "Mg–Al": 2.84, "Mg–Zn": 2.94, "Mg–Mg": 3.01}, "neighbours": {"Mg1": "6 Mg (4 at 3.01 to 3.12 and 2 at 3.54 Å), 9 Al (6 at 3.04 to 3.08 and 3 at 3.46 to 3.52 Å) and 1 Zn at 3.16 Å", "Mg2": "4 Mg (1 at 3.12, 2 at 3.16 and 1 at 3.20 Å) and 12 Al at 3.13 to 3.22 Å", "Mg3": "5 Al (1 at 2.91, 2 at 2.93 and 2 at 3.12 Å) and 7 Mg at 3.02 to 3.13 Å", "Mg4": "1 Zn at 2.98 Å, 8 Al at 3.00 to 3.45 Å and 5 Mg (2 at 3.04, 1 at 3.20 and 2 at 3.29 Å)", "Mg5": "5 Al at 2.84 to 3.23 Å, 7 Mg at 3.03 to 3.29 Å and 1 Zn at 3.08 Å", "Mg6 and Mg9": "5 Al at 2.84 to 3.13 Å, 7 Mg at 3.01 to 3.56 Å and 1 Zn at 2.94 to 3.13 Å", "Mg7": "5 Al at 2.87 to 3.08 Å and 8 Mg at 3.03 to 3.54 Å", "Mg8": "7 Mg at 3.03 to 3.57 Å and 9 Al at 3.07 to 3.51 Å", "Mg10": "5 Al at 2.86 to 3.18 Å and 8 Mg at 3.04 to 3.57 Å", "Zn": "3 Al (1 at 2.68 and 2 at 2.75 Å) and 8 Mg at 2.94 to 3.16 Å", "Al1, Al3 and Al6": "3 Al at 2.66 to 2.75 Å and 8 Mg at 2.84 to 3.47 Å", "Al2 and Al5": "1 Zn at 2.68 to 2.75 Å, 3 Al at 2.68 to 2.75 Å and 8 Mg at 2.84 to 3.46 Å [distorted icosahedron]", "Al4 and Al7": "3 Al at 2.66 to 2.74 Å and 9 Mg at 2.84 to 3.51 Å [distorted icosahedron]"}, "lowest_mixture_of_other_formulas": [{"formula": "Mg3Al2", "space_group": "P4_132", "share_of_atoms": 0.754, "formation_energy_eV_per_atom": -0.018, "structure_is_from": "OQMD"}, {"formula": "MgAl2", "space_group": "P6_3/mmc", "share_of_atoms": 0.142, "formation_energy_eV_per_atom": -0.012, "structure_is_from": "the Materials Project"}, {"formula": "Mg3Zn2Al", "space_group": "Fd-3m", "share_of_atoms": 0.103, "formation_energy_eV_per_atom": -0.094, "structure_is_by_analogy": true}], "energy_above_that_mixture_meV_per_atom": 8}, "structure": {"cell": {"a": 10.411, "b": 14.642, "c": 8.983, "beta": 124.52}, "sites": [["Mg", "2a", 0, 0, 0], ["Mg", "2a", 0.0061, 0, 0.3513], ["Mg", "2a", 0.3146, 0, 0.0559], ["Mg", "2a", 0.3643, 0, 0.684], ["Mg", "4b", 0.0166, 0.3084, 0.6612], ["Mg", "4b", 0.0441, 0.3644, 0.3541], ["Mg", "4b", 0.2018, 0.2012, 0.0289], ["Mg", "4b", 0.3294, 0.3253, 0.3531], ["Mg", "4b", 0.3456, 0.3408, 0.7472], ["Mg", "4b", 0.4466, 0.1555, 0.9488], ["Zn", "2a", 0.6449, 0, 0.6726], ["Al", "2a", 0.6388, 0, 0.1728], ["Al", "2a", 0.8173, 0, 0.5365], ["Al", "4b", 0.0954, 0.093, 0.7127], ["Al", "4b", 0.1849, 0.1853, 0.5307], ["Al", "4b", 0.2294, 0.4074, 0.9825], ["Al", "4b", 0.2707, 0.0912, 0.3377], ["Al", "4b", 0.4978, 0.3144, 0.1608]], "relaxed_in": "r²SCAN", "before_relaxation": {"source": "a calculated one from the Alexandria database", "space_group": "Cm", "cell": {"a": 10.491, "b": 14.792, "c": 9.061, "beta": 124.88}, "sites": [["Mg", "2a", 0, 0, 0], ["Mg", "2a", 0.006, 0, 0.349], ["Mg", "2a", 0.3149, 0, 0.0553], ["Mg", "2a", 0.3652, 0, 0.6832], ["Mg", "4b", 0.0176, 0.3065, 0.6587], ["Mg", "4b", 0.0453, 0.3645, 0.351], ["Mg", "4b", 0.2036, 0.2011, 0.0274], ["Mg", "4b", 0.3303, 0.3266, 0.3492], ["Mg", "4b", 0.3473, 0.3412, 0.7459], ["Mg", "4b", 0.4468, 0.1556, 0.946], ["Zn", "2a", 0.6404, 0, 0.6633], ["Al", "2a", 0.6398, 0, 0.1696], ["Al", "2a", 0.8195, 0, 0.5334], ["Al", "4b", 0.0965, 0.0928, 0.7094], ["Al", "4b", 0.1848, 0.1851, 0.5273], ["Al", "4b", 0.2298, 0.4078, 0.9799], ["Al", "4b", 0.2723, 0.091, 0.3373], ["Al", "4b", 0.4988, 0.3144, 0.158]]}}, "notes_on_the_results": {"notes": ["Learned potentials relaxed some other structures of this formula and put them higher, and DFT didn't calculate them, so one may still be lower. The nearest are in space groups R3m and I-43m, and are estimated to lie about 10 and 20 meV per atom higher.", "No moments survive from a start with parallel spins."]}, "run_times": {"relaxation_and_ground_state": ["The learned potential PET-MAD, first guess at the structure, which DFT may not use (29 atoms): 13 s on 4 vCPUs (AMD EPYC).", "r²SCAN single point, 4 runs (29 atoms): from 12 s (4×4×4 k-mesh, light settings) to 35 s (180 k-points) on 16 vCPUs (AMD EPYC), summing to 91 s.", "r²SCAN relaxation, 2 runs (29 atoms): 32 s (72 k-points, 5 steps) and 56 s (180 k-points, 4 steps) on 16 vCPUs (AMD EPYC).", "r²SCAN single point with band energies (29 atoms, 90 k-points, bands at 156 k-points): 55 s on 16 vCPUs (AMD EPYC).", "Together these used 63 vCPU-minutes."]}}